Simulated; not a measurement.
{"formula": "K3Hg2Cl7", "space_group": "I4/mmm", "property": "relaxed structure and formation energy", "method": {"name": "r²SCAN+rVV10", "program": "dft"}, "notes": ["A learned potential took the relaxation's first steps, and DFT finished it. No distortion of lower symmetry was looked for, except any that an order of spins or orbitals brings, so the crystal may be unstable against one.", "The values with spin–orbit coupling rest on a further run, with no atom moved. All the others leave it out.", "The hull is built from a list of measured and predicted phases of these elements, in the same method. Most of those were relaxed by a learned potential and then loosely by DFT, which in a few left the potential's cell as it was.", "A label such as K1 counts that element's sites, in the structure's order.", "The formation energy is relative to bcc K, solid Hg and Cl₂ molecules.", "Our list of phases has no other structure of this formula, so none was compared."], "caution": "Some of these results are doubtful; see the notes after them.", "values": {"formation_energy_eV_per_atom": -1.536, "energy_above_hull_meV_per_atom": 62, "cohesive_energy_eV_per_atom": 2.66, "band_gap_eV": 1.03, "gap_is_direct": false, "least_direct_gap_eV": 2.22, "density_g_per_cm3": 3.62, "volume_Å3_per_atom": 29.33, "magnetic_order": "none", "formation_energy_with_spin_orbit_eV_per_atom": -1.531, "band_gap_with_spin_orbit_eV": 0.97, "least_direct_gap_with_spin_orbit_eV": 2.17, "dimensions_of_bonding": 3, "is_polar": false, "nearest_neighbours_Å": {"Hg–Cl": 2.54, "K–Cl": 3.05}, "neighbours": {"K1": "12 Cl (8 at 3.59 and 4 at 3.72 Å) [KCl₁₂ cuboctahedron]", "K2": "9 Cl (1 at 3.05, 4 at 3.31 and 4 at 3.80 Å)", "Hg": "6 Cl (1 at 2.54, 4 at 2.64 and 1 at 2.65 Å) [HgCl₆ octahedron, angles 86 to 94°]", "Cl1": "2 Hg at 2.65 Å (180° apart) and 4 K at 3.72 Å", "Cl2": "1 Hg at 2.54 Å and 5 K (1 at 3.05 and 4 at 3.80 Å)", "Cl3": "2 Hg at 2.64 Å (171° apart) and 4 K (2 at 3.31 and 2 at 3.59 Å)"}, "lowest_mixture_of_other_formulas": [{"formula": "KHgCl3", "space_group": "Pnma", "share_of_atoms": 0.694, "formation_energy_eV_per_atom": -1.458, "structure_is_by_analogy": true}, {"formula": "K4HgCl6", "space_group": "R-3c", "share_of_atoms": 0.306, "formation_energy_eV_per_atom": -1.914, "structure_is_by_analogy": true}], "energy_above_that_mixture_meV_per_atom": 62}, "structure": {"cell": {"a": 5.266, "c": 25.383}, "sites": [["K", "2a", 0, 0, 0], ["K", "4e", 0, 0, 0.1755], ["Hg", "4e", 0, 0, 0.3957], ["Cl", "2b", 0, 0, 0.5], ["Cl", "4e", 0, 0, 0.2955], ["Cl", "8g", 0, 0.5, 0.0963]], "relaxed_in": "r²SCAN+rVV10", "before_relaxation": {"source": "a calculated one from the Alexandria database", "space_group": "I4/mmm", "cell": {"a": 5.402, "c": 25.757}, "sites": [["K", "2a", 0, 0, 0], ["K", "4e", 0, 0, 0.1758], ["Hg", "4e", 0, 0, 0.396], ["Cl", "2b", 0, 0, 0.5], ["Cl", "4e", 0, 0, 0.2962], ["Cl", "8g", 0, 0.5, 0.0974]]}}, "notes_on_the_results": {"notes": ["Through its 6 Cl, Hg shares corners with 5 Hg (Hg–Cl–Hg 171 to 180°). That count leaves out K.", "No moments survive from a start with parallel spins.", "The band gap is indirect, from the zone-boundary point k = (0.5, 0, 0.5) to Γ. The least direct gap lies at Γ. Here k is in the reciprocal axes of the conventional cell.", "At its size, the gap in r²SCAN+rVV10 is typically 20 to 40% too narrow, by our tests, and can be under half the real one."], "on_the_method": {"known_error": "On compounds with a large volume per atom in our tests, it missed measured formation enthalpies by 0.06 eV per atom and volumes by 1.7% on average. Its competing phases and elements may have used any of our builds. Put on one zero, their energies agreed within 0.13 meV per atom in nine of ten, but about one magnetic run in fifty ended in another state."}}, "run_times": {"relaxation_and_ground_state": ["The learned potential PET-MAD, first guess at the structure, which DFT may not use (12 atoms): 14 s on 4 vCPUs (AMD EPYC).", "r²SCAN+rVV10 single point, 3 runs (12 atoms): from 7 s (25 k-points) to 27 s (100 k-points) on 4 vCPUs (Intel Xeon), summing to 50 s.", "r²SCAN+rVV10 relaxation (12 atoms, 25 k-points, 6 steps): 15 s on 4 vCPUs (Intel Xeon).", "r²SCAN+rVV10 single point with band energies, 2 runs (12 atoms, 25 k-points): 15 s (bands at 24 k-points) and 23 s (bands at 32 k-points) on 4 vCPUs (Intel Xeon).", "r²SCAN+rVV10+SOC single point with band energies (12 atoms, 25 k-points, bands at 9 k-points): 10 s on 16 vCPUs (Intel Xeon).", "Together these used 10 vCPU-minutes."]}}